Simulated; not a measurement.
{"formula": "SrHfSiO5", "space_group": "C2/c", "property": "Bader charges", "method": {"name": "r²SCAN, with Bader's analysis of the density", "program": "our DFT code", "known_error": "In our tests on over 100 crystals, our DFT code's and VASP's mean charges of an element differed by 0.01 e in the median, and by about 0.3 e at most, in perchlorates, where our DFT code's match a calculation with all the electrons."}, "notes": ["Sites are numbered by element in the order of the structure's list, and are given only where an element's atoms differ by 0.05 e or more.", "A Bader charge is not an oxidation state: in a salt it's usually smaller, and in an alloy it also counts how the atoms share the space.", "Our own script averages the atoms' charges, and gives any maximum of the density on a bond between two like atoms of a non-metal or metalloid to those atoms.", "The values leave out spin–orbit coupling.", "The remaining notes are on the crystal's structure and ground state.", "The gap in r²SCAN is typically 20 to 30% too narrow, by our tests."], "structure": {"cell": {"a": 6.871, "b": 9.138, "c": 7.437, "beta": 113.7}, "sites": [["Sr", "4e", 0, 0.334, 0.25], ["Hf", "4a", 0, 0, 0], ["Si", "4e", 0, 0.6833, 0.25], ["O", "4e", 0, 0.0766, 0.25], ["O", "8f", 0.0956, 0.2129, 0.6234], ["O", "8f", 0.1809, 0.4265, 0.9016]], "relaxed_in": "r²SCAN", "starting_structure": "a calculated one from the Alexandria database"}, "values": {"mean_charges_e": {"Sr": 1.66, "Hf": 2.75, "Si": 3.31, "O": -1.54}, "charges_of_unlike_sites_e": {"O1": -1.37, "O2": -1.59, "O3": -1.58}, "mean_basin_volumes_Å3": {"Sr": 16.9, "Hf": 9.9, "Si": 2.9, "O": 15.5}}, "ground_state": {"method": "r²SCAN", "program": "our DFT code", "energy_above_hull_meV_per_atom": 8, "magnetic_order": "none"}, "run_times": {"this_property": ["Our DFT code, r²SCAN single point with Bader charges (16 atoms, 175 k-points): 9 s on 16 vCPUs (AMD EPYC)."]}}